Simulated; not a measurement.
{"formula": "Cs3Nb2Se11", "space_group": "P2_1/c", "property": "relaxed structure and formation energy", "method": {"name": "r²SCAN+rVV10", "program": "dft"}, "notes": ["A learned potential took the relaxation's first steps, and DFT finished it. No distortion of lower symmetry was looked for, except any that an order of spins or orbitals brings, so the crystal may be unstable against one.", "The hull is built from a list of measured and predicted phases of these elements, in the same method. Most of those were relaxed by a learned potential and then loosely by DFT, which in a few left the potential's cell as it was.", "In our tests the cohesive energies of 22 transition metals missed by 0.4 eV per atom on average, and a compound carries its elements' errors in proportion.", "A label such as Cs1 counts that element's sites, in the structure's order.", "The formation energy is relative to bcc Cs, bcc Nb and trigonal Se.", "Our list of phases has no other structure of this formula, so none was compared.", "The gap in r²SCAN+rVV10 is typically 20 to 30% too narrow, by our tests."], "values": {"formation_energy_eV_per_atom": -0.926, "energy_above_hull_meV_per_atom": 0, "cohesive_energy_eV_per_atom": 3.78, "band_gap_eV": 1.12, "gap_is_direct": false, "least_direct_gap_eV": 1.18, "density_g_per_cm3": 4.61, "volume_Å3_per_atom": 32.74, "magnetic_order": "none", "dimensions_of_bonding": 3, "is_polar": false, "nearest_neighbours_Å": {"Nb–Se": 2.35, "Se–Se": 2.36, "Cs–Se": 3.5}, "neighbours": {"Cs1": "11 Se at 3.58 to 3.99 Å [1 more Se at 4.37 Å]", "Cs2": "10 Se at 3.50 to 4.22 Å [1 more Se at 4.48 Å]", "Cs3": "9 Se at 3.57 to 3.98 Å [2 more Se at 4.57 to 4.63 Å]", "Nb1 and Nb2": "7 Se (6 at 2.35 to 2.69 and 1 at 2.99 to 3.04 Å) [distorted NbSe₇ pentagonal bipyramid]", "Se1, Se6 and Se10": "1 Se at 2.36 to 2.38 Å, 1 Nb at 2.58 to 2.63 Å (Se–Se–Nb 63 to 110°) and 3 Cs at 3.50 to 3.99 Å", "Se2": "2 Se at 2.38 and 2.85 Å, 1 Nb at 2.65 Å and 3 Cs (1 at 3.73, 1 at 3.85 and 1 at 4.07 Å)", "Se3 and Se9": "1 Se at 2.37 to 2.38 Å, 2 Nb (1 at 2.59 to 2.60 and 1 at 2.99 to 3.04 Å) and 2 Cs at 3.57 to 3.75 Å", "Se4": "1 Se at 2.37 Å, 1 Nb at 2.57 Å (Se–Se–Nb 63°) and 4 Cs at 3.58 to 4.22 Å", "Se5": "1 Nb at 2.36 Å and 4 Cs at 3.61 to 3.96 Å", "Se7": "1 Nb at 2.35 Å and 3 Cs (1 at 3.59, 1 at 3.63 and 1 at 3.82 Å)", "Se8": "1 Se at 2.38 Å, 2 Nb at 2.66 and 2.69 Å and 1 Cs at 3.81 Å", "Se11": "1 Se at 2.36 Å, 1 Nb at 2.62 Å (Se–Se–Nb 63°) and 2 Cs at 3.65 and 3.87 Å"}, "shortest_distances_of_other_pairs_Å": {"Nb–Nb": 3.76}, "lowest_mixture_of_other_formulas": [{"formula": "Nb2Se9", "space_group": "P-1", "share_of_atoms": 0.412, "formation_energy_eV_per_atom": -0.589, "structure_is_from": "the Materials Project"}, {"formula": "Cs3NbSe4", "space_group": "Pnma", "share_of_atoms": 0.4, "formation_energy_eV_per_atom": -1.396}, {"formula": "CsSe4", "space_group": "Pbcm", "share_of_atoms": 0.188, "formation_energy_eV_per_atom": -0.534, "structure_is_from": "the Materials Project"}], "energy_above_that_mixture_meV_per_atom": -24}, "measured": ["Measured at an unlisted temperature: a = 12.589 Å, b = 8.513 Å, c = 20.315 Å and β = 103.85° (Krizan et al., Acta Crystallographica C, 2010; COD 2017717). The relaxed volume is 0.9% smaller. In the measured cell, the relaxed fractional coordinates put every atom within 0.23 Å of its measured place.", "Measured: volume 33.03 Å³/atom (296 K, diffraction)."], "structure": {"cell": {"a": 12.544, "b": 8.485, "c": 20.364, "beta": 104.86}, "sites": [["Cs", "4e", 0.0074, 0.1684, 0.3388], ["Cs", "4e", 0.2359, 0.1897, 0.1211], ["Cs", "4e", 0.4543, 0.1417, 0.3576], ["Nb", "4e", 0.1993, 0.7375, 0.9959], ["Nb", "4e", 0.2861, 0.6309, 0.3411], ["Se", "4e", 0.0023, 0.1359, 0.5137], ["Se", "4e", 0.0724, 0.5124, 0.4566], ["Se", "4e", 0.1005, 0.7415, 0.846], ["Se", "4e", 0.2041, 0.6159, 0.7786], ["Se", "4e", 0.2228, 0.0849, 0.7689], ["Se", "4e", 0.2522, 0.0488, 0.4745], ["Se", "4e", 0.261, 0.7317, 0.6144], ["Se", "4e", 0.2606, 0.0116, 0.9539], ["Se", "4e", 0.377, 0.6534, 0.9617], ["Se", "4e", 0.4675, 0.7073, 0.3099], ["Se", "4e", 0.4861, 0.5547, 0.409]], "relaxed_in": "r²SCAN+rVV10", "before_relaxation": {"source": "a measured one from the Crystallography Open Database", "space_group": "P2_1/c", "cell": {"a": 12.589, "b": 8.513, "c": 20.315, "beta": 103.85}, "sites": [["Cs", "4e", 0.0042, 0.1721, 0.3381], ["Cs", "4e", 0.2296, 0.1803, 0.1204], ["Cs", "4e", 0.4586, 0.1556, 0.3597], ["Nb", "4e", 0.1985, 0.7331, 0.9935], ["Nb", "4e", 0.2929, 0.6438, 0.3397], ["Se", "4e", 0.0025, 0.1348, 0.5139], ["Se", "4e", 0.0786, 0.5146, 0.4548], ["Se", "4e", 0.1056, 0.7357, 0.8441], ["Se", "4e", 0.2094, 0.6035, 0.7784], ["Se", "4e", 0.2347, 0.0678, 0.7662], ["Se", "4e", 0.2467, 0.0549, 0.4724], ["Se", "4e", 0.2587, 0.7377, 0.6108], ["Se", "4e", 0.2642, 0.003, 0.9512], ["Se", "4e", 0.3743, 0.6401, 0.9596], ["Se", "4e", 0.4754, 0.7269, 0.3115], ["Se", "4e", 0.4898, 0.5683, 0.4078]]}}, "notes_on_the_results": {"notes": ["Its formula gives only the ratio of its atoms. Judged by their distances, some form Se2 groups.", "Through its 7 Se, each Nb shares a face with 1 Nb. That count leaves out Cs.", "The relaxed crystal is itself among the listed phases, one from the Materials Project, and the Materials Project or the COD lists a sample in its space group.", "No moments survive from a start with parallel spins.", "The band gap is indirect, from Γ to the zone-boundary point k = (0, 0.5, 0.5). The least direct gap lies at the zone-boundary point k = (0.5, 0, 0). Here k is in the reciprocal axes of the conventional cell."], "on_the_method": {"known_error": "On compounds with a large volume per atom in our tests, it missed measured formation enthalpies by 0.06 eV per atom and volumes by 1.7% on average. Its competing phases and elements may have used any of our builds. Put on one zero, their energies agreed within 0.13 meV per atom in nine of ten, but about one magnetic run in fifty ended in another state."}}, "run_times": {"relaxation_and_ground_state": ["The learned potential PET-MAD, first guess at the structure, which DFT may not use (64 atoms): 17 s on 4 vCPUs (AMD EPYC).", "r²SCAN+rVV10 single point, 2 runs (64 atoms): 47 s (18 k-points) and 50 s (9 k-points, spin-polarised) on 16 vCPUs (Intel Xeon).", "r²SCAN+rVV10 relaxation (64 atoms, 9 k-points, 12 steps): 77 s on 16 vCPUs (AMD EPYC).", "r²SCAN+rVV10 single point with band energies, 4 runs (64 atoms, 9 k-points): from 57 s (bands at 8 k-points) to 2.9 min (bands at 35 k-points) on 16 vCPUs, summing to 6.3 min.", "Together these used 2.5 vCPU-hours."]}}